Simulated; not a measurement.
{"formula": "La6PTe5", "space_group": "C2/m", "property": "relaxed structure and formation energy", "method": {"name": "r²SCAN+rVV10", "program": "dft"}, "notes": ["A learned potential took the relaxation's first steps, and DFT finished it. No distortion of lower symmetry was looked for, except any that an order of spins or orbitals brings, so the crystal may be unstable against one.", "The values with spin–orbit coupling rest on a further run, with no atom moved. All the others leave it out.", "The hull is built from a list of measured and predicted phases of these elements, in the same method. Most of those were relaxed by a learned potential and then loosely by DFT, which in a few left the potential's cell as it was.", "The states at the Fermi level are averaged over about 0.1 eV.", "A label such as La1 counts that element's sites, in the structure's order.", "The formation energy is relative to double hcp La, black P (measured enthalpies usually start from red P or else from white P, which lies higher) and trigonal Te.", "Our list of phases has no other structure of this formula, so none was compared."], "structure": {"cell": {"a": 7.844, "b": 13.559, "c": 7.827, "beta": 109.39}, "sites": [["La", "4i", 0.2278, 0, 0.7632], ["La", "8j", 0.2302, 0.154, 0.2307], ["P", "2a", 0, 0, 0], ["Te", "2d", 0, 0.5, 0.5], ["Te", "4g", 0, 0.335, 0], ["Te", "4h", 0, 0.1749, 0.5]], "relaxed_in": "r²SCAN+rVV10", "before_relaxation": {"source": "a calculated one from the Alexandria database", "space_group": "C2/m", "cell": {"a": 7.858, "b": 13.605, "c": 7.854, "beta": 109.41}, "sites": [["La", "4i", 0.2273, 0, 0.7633], ["La", "8j", 0.23, 0.1538, 0.2303], ["P", "2a", 0, 0, 0], ["Te", "2d", 0, 0.5, 0.5], ["Te", "4g", 0, 0.335, 0], ["Te", "4h", 0, 0.1751, 0.5]]}}, "values": {"formation_energy_eV_per_atom": -1.871, "energy_above_hull_meV_per_atom": 0, "cohesive_energy_eV_per_atom": 5.32, "band_gap_eV": 0.0, "states_at_fermi_level_per_eV_per_atom": 0.54, "unenhanced_sommerfeld_coefficient_mJ_per_K2_per_mol_of_atoms": 1.26, "density_g_per_cm3": 6.35, "volume_Å3_per_atom": 32.72, "magnetic_order": "none", "formation_energy_with_spin_orbit_eV_per_atom": -1.866, "band_gap_with_spin_orbit_eV": 0.0, "states_at_fermi_level_with_spin_orbit_per_eV_per_atom": 0.54, "dimensions_of_bonding": 3, "is_polar": false, "nearest_neighbours_Å": {"La–P": 2.95, "La–Te": 3.21}, "neighbours": {"La1": "1 P at 2.97 Å and 5 Te (2 at 3.22, 2 at 3.26 and 1 at 3.42 Å) [LaPTe₅ octahedron, angles 85 to 94°]", "La2": "1 P at 2.95 Å and 5 Te (3 at 3.21, 1 at 3.22 and 1 at 3.37 Å) [LaPTe₅ octahedron, angles 84 to 96°]", "P": "6 La (4 at 2.95 and 2 at 2.97 Å)", "Te1": "6 La (4 at 3.21 and 2 at 3.42 Å)", "Te2": "6 La (2 at 3.21 and 4 at 3.22 Å)", "Te3": "6 La (2 at 3.21, 2 at 3.26 and 2 at 3.37 Å)"}, "lowest_mixture_of_other_formulas": [{"formula": "LaTe", "space_group": "Fm-3m", "share_of_atoms": 0.5, "formation_energy_eV_per_atom": -1.842, "structure_is_from": "the Materials Project"}, {"formula": "La3PTe2", "space_group": "C2/m", "share_of_atoms": 0.5, "formation_energy_eV_per_atom": -1.892, "structure_is_from": "Alexandria"}], "energy_above_that_mixture_meV_per_atom": -4}, "notes_on_the_results": {"notes": ["Through its 1 P and 5 Te, each La shares edges with 12 La, and corners with 6 La (La–P/Te–La 170 to 180°).", "The relaxed crystal is itself among the listed phases, one from Alexandria.", "No lower state came from starting with parallel or opposed spins."], "on_the_method": {"known_error": "On compounds with a large volume per atom in our tests, it missed measured formation enthalpies by 0.06 eV per atom and volumes by 1.7% on average. Its competing phases and elements may have used any of our builds. Put on one zero, their energies agreed within 0.13 meV per atom in nine of ten, but about one magnetic run in fifty ended in another state."}}, "run_times": {"relaxation_and_ground_state": ["The learned potential PET-MAD, first guess at the structure, which DFT may not use (12 atoms): 10 s on 4 vCPUs (AMD EPYC).", "r²SCAN+rVV10 single point (12 atoms, 3×3×3 k-mesh, spin-polarised): 24 s on 4 vCPUs (AMD EPYC).", "r²SCAN+rVV10 single point, 11 runs: from 7 s (12 atoms, 100 k-points, light settings) to 22 s (12 atoms, 100 k-points, spin-polarised, light settings) on 16 vCPUs (AMD EPYC), summing to 2.9 min.", "r²SCAN+rVV10 relaxation (12 atoms, 5×5×5 k-mesh, 4 steps): 17 s on 16 vCPUs (AMD EPYC).", "r²SCAN+rVV10 single point with band energies (12 atoms, 5×5×5 k-mesh, bands at 189 k-points): 22 s on 16 vCPUs (AMD EPYC).", "r²SCAN+rVV10 single point with density of states (12 atoms, 60 k-points, 480-point k-mesh for the density of states): 19 s on 16 vCPUs (AMD EPYC).", "r²SCAN+rVV10+SOC single point with density of states (12 atoms, 60 k-points, 480-point k-mesh for the density of states): 78 s on 16 vCPUs (AMD EPYC).", "Together these used 85 vCPU-minutes."]}}